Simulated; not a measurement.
{"formula": "Zn17Al2", "space_group": "R-3m", "property": "Bader charges", "method": {"name": "r²SCAN, with Bader's analysis of the density", "program": "our DFT code", "known_error": "In our tests on over 100 crystals, our DFT code's and VASP's mean charges of an element differed by 0.01 e in the median, and by about 0.3 e at most, in perchlorates, where our DFT code's match a calculation with all the electrons."}, "notes": ["Sites are numbered by element in the order of the structure's list, and are given only where an element's atoms differ by 0.05 e or more.", "A Bader charge is not an oxidation state: in a salt it's usually smaller, and in an alloy it also counts how the atoms share the space.", "Our own script averages the atoms' charges, and gives any maximum of the density on a bond between two like atoms of a non-metal or metalloid to those atoms.", "Electrons between the atoms, as in an electride, count as an atom's unless the density has a maximum there."], "values": {"mean_charges_e": {"Zn": -0.08, "Al": 0.65}, "charges_of_unlike_sites_e": {"Zn1": -0.22, "Zn2": -0.1, "Zn3": -0.03, "Zn4": -0.06}, "mean_basin_volumes_Å3": {"Zn": 15.4, "Al": 16.3}}, "structure": {"cell": {"a": 8.632, "c": 13.685}, "sites": [["Zn", "6c", 0, 0, 0.0878], ["Zn", "9d", 0.5, 0, 0.5], ["Zn", "18f", 0.3405, 0, 0], ["Zn", "18h", 0.1642, 0.8358, 0.5033], ["Al", "6c", 0, 0, 0.2803]], "relaxed_in": "r²SCAN", "starting_structure": "a calculated one from the Alexandria database"}, "ground_state": {"method": "r²SCAN", "program": "our DFT code", "energy_above_hull_meV_per_atom": 113, "magnetic_order": "none"}, "run_times": {"this_property": ["Our DFT code, r²SCAN single point with Bader charges (19 atoms, 400 k-points): 27 s on 16 vCPUs (Intel Xeon)."]}}